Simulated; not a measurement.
{"formula": "Ca2MnPt3", "space_group": "R-3m", "property": "surface energy and work function", "of": {"face": "(1 0 -1 1)", "terminations": ["Pt, with Ca at 0.56 Å beneath it as cut", "Ca, with MnPt2 at 1.69 Å beneath it as cut"]}, "method": {"name": "r²SCAN on a slab", "program": "dft", "known_error": "In our r²SCAN tests on four faces of Fe and Ni, work functions were 0.25 to 1.0 eV too low, and Fe's mean surface energy matched measurement; other magnets' are untested."}, "notes": ["The slab was started in the crystal's magnetic order, and no other was tried at the face.", "The surface stress is rough: in our test on one face of a metal, it went from 0.8 to 1.9 N/m with the mesh and the thickness.", "The moments are sizes, for each element's outermost atoms, however deep those lie. Each is within a sphere whose radius is about 0.4 of its atom's shortest bond, so a change in that bond at the face changes the value by that alone.", "The cut breaks 28.1 Ca–Pt (3.06 to 3.20 Å), 12.0 Ca–Ca (3.12 to 3.39 Å), 8.0 Ca–Mn (3.27 Å), 8.0 Pt–Pt (2.79 Å) and 4.0 Mn–Pt (2.63 Å) bonds per nm², for the two new faces together.", "The slab's two sides differ, so its energy and stress are their means, and any pair of numbers is in the order of the terminations.", "The slab is bare and stoichiometric. A learned potential (PET-OMat) chose its cut and starting positions, from which r²SCAN relaxed it, with its middle held. A reconstruction may have been missed, and no other thickness was tried.", "The values leave out spin–orbit coupling.", "The remaining notes are on the crystal's structure and ground state.", "r²SCAN can give a metal moments that are too large, or that the real one lacks, and can choose the wrong order."], "structure": {"cell": {"a": 5.585, "c": 12.476}, "sites": [["Ca", "6c", 0, 0, 0.3751], ["Mn", "3a", 0, 0, 0], ["Pt", "9d", 0.5, 0, 0.5]], "relaxed_in": "r²SCAN", "starting_structure": "a guess, made by putting other elements into another crystal's structure, and relaxing or resizing it with learned potentials", "slab": {"atoms": 36, "thickness_A": 13.5, "surface_cell": {"a": 5.59, "b": 8.92, "gamma": 90.0}}}, "values": {"mean_surface_energy_J_per_m2": 1.33, "work_function_eV": [3.53, 2.26], "mean_tensile_surface_stress_averaged_over_directions_N_per_m": 1.7, "outer_atoms_move_out_from_slab_middle_A": [{"Pt": -0.15}, {"Ca": -0.12}], "moment_within_spheres_of_topmost_atoms_μB": [{"Mn": 3.97}, {"Mn": 4.03}], "their_moment_within_spheres_in_the_crystal_μB": [{"Mn": 3.93}, {"Mn": 3.93}]}, "ground_state": {"method": "r²SCAN", "program": "dft", "energy_above_hull_meV_per_atom": 0, "magnetic_order": "antiferromagnetic"}, "notes_on_the_results": {"notes": ["Another cut of this face gives 1.3 J/m²."]}, "run_times": {"this_property": ["The learned potential PET-OMat, first guess at the structure, which DFT may not use (12 atoms): 9 s on 4 vCPUs (AMD EPYC).", "The learned potential PET-OMat, screening and relaxations of candidate slabs, 3 runs (at most 96 atoms): from 38 s (1 face) to 2.5 min (12 faces) on 16 vCPUs, summing to 4.4 min.", "r²SCAN relaxation in a fixed cell, 6 runs (spin-polarised, cell with vacuum): from 94 s (24 atoms, 49 k-points, 4 steps) to 15 min (72 atoms, 16 k-points, 5 steps) on 16 vCPUs (Intel Xeon), summing to 38 min.", "r²SCAN single point, 12 runs (spin-polarised): from 65 s (12 atoms, 800 k-points) to 26 min (72 atoms, 30 k-points, cell with vacuum) on 16 vCPUs, summing to 63 min.", "Together these used 28 vCPU-hours.", "These runs were for 6 cuts of its faces together."]}}